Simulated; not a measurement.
{"material": "amorphous SiO₂/largely crystalline HfO₂ with an oxide layer of 75% Sn and 25% Ti", "family": "dipole layers between amorphous silica and largely crystalline hafnia", "design": {"dopant": "Ti", "codopant": "Sn", "share": 75}, "added_cations_1e14_per_cm2": {"Sn": 5.44, "Ti": 1.81}, "method": "Learned potentials made this structure. NEP89 quenched the two films, and PET-MAD relaxed them, and then, with every mass set to 25 u, melted the middle of the stack at 5000 K, held it at 3200 K for 4.5 ps, cooled it to 1400 K in 9 ps and then to 100 K, and relaxed it. r²SCAN at 500 eV (PAW, Γ point, dipole correction) then relaxed it for up to 12 steps, towards 0.12 eV/Å. Atoms tagged 0 stayed where the potentials put them, and those tagged 2 moved as one body. The undoped stacks' and crystalline oxides' values were calculated beforehand in the DFT code, with the same PAW files. A threshold shift is the vacuum step of a blank, which is the same stack with a layer of HfO₂, less this stack's.", "check_against_measurements": "This method missed its check: for six elements, differences between mean shifts were 0.32 V off, where 0.25 was allowed and predicting no change gives 0.44. That supports a large change's direction, and not its size. The other quantities are unchecked. No measured shift was compared for Sn. Measured with Ti alone, in other stacks: about +0.25 V for 1 nm of its oxide (Maeng et al., Applied Physics Letters 96, 082905, 2010).", "limits": "There is no silicon channel, gate metal or fixed charge, and the layer was put at the interface by hand. The potentials have no explicit long-range electrostatics. PET-MAD's energies favour large dipoles more than r²SCAN's do, so it probably exaggerates differences between layers. The slab's free faces can set its gap. The melt's height is fixed by an assumed volume for each oxide, which the added thickness mostly repeats.", "note": "This is one small glass. Its step scatters from glass to glass by 0.6 to 1.2 V, depending on the layer, so only the mean of many is a prediction. A state's shares are as the DFT code divides it among the atoms, and another division would give other shares.", "zero_of_the_shifts": "The blank only adds HfO₂ to HfO₂, which should shift nothing, yet its vacuum step lies 0.26 ± 0.05 V from that of the stack with no layer, for an unknown cause. So the zero of these shifts is unsure by about that much, and those from the blank were mostly more negative than the measured ones. This layer's mean shift is negative from the blank and positive from the stack with no layer, so the calculation doesn't show which way it moves a threshold.", "threshold_shift_of_all_cells_V": {"mean": -0.177, "standard_error": 0.064, "cells": 120, "mean_from_the_stack_with_no_layer": 0.059}, "left_out_of_the_mean_because": "the gap was under 0.2 eV", "r2SCAN": {"vacuum_step_hafnia_less_silica_eV": -0.344, "slab_gap_eV": 0.045, "highest_filled_state_shares": {"Si": 0.0, "O": 0.95, "Hf": 0.04, "Sn": 0.0, "Ti": 0.0}, "lowest_empty_state_shares": {"Si": 0.0, "O": 0.54, "Hf": 0.01, "Sn": 0.45, "Ti": 0.0}, "threshold_shift_V": -1.677, "largest_force_left_eV_per_angstrom": 0.193, "dopants": {"Sn": {"effective_coordination_number": 4.68, "oxygen_bond_angstrom": 2.008, "share_of_its_oxygens_on_Si": 0.38, "share_of_its_oxygens_on_Hf": 0.62}, "Ti": {"effective_coordination_number": 4.56, "oxygen_bond_angstrom": 1.902, "share_of_its_oxygens_on_Si": 0.2, "share_of_its_oxygens_on_Hf": 0.9}}, "Si_O_Si_bridges": 42, "oxygens_on_one_Si": 12, "O_O_bonds": 0}, "structure_from_the_learned_potentials": {"cell_angstrom": [10.5, 10.5, 29.0], "elements": "Si O O Si O O Si O O O O O O O O O O O Si Si O Si O O O O Si Si O O Si O O Si Si O Si O Si Si O O O O Si Si O O O O O O O Si Si O O O Si Si Si O O Si O O O Si O O O Si O Hf Hf O Hf O O O Hf O O Hf O O O O O O Hf Hf Hf O O O O Hf O Hf Hf O O Hf Hf O O Hf O Hf Hf O Hf O Hf O Hf O O O O O Hf O O Hf O O O Hf O O O O O O O O O O O Hf O Hf Sn O O O O O Ti Sn O Sn Ti O O O O O O O O Sn O O Sn Sn", "tags": "110110010111001001101111011001000100010100000111100100100011011010001010111222122112212221121211222211121221122221121111221122121121211221221112111111111111111111111111", "positions_angstrom": [[3.27, 9.393, 10.957], [3.578, 6.527, 9.793], [6.627, 9.704, 5.332], [9.721, 1.794, 11.859], [2.88, 3.735, 16.146], [6.718, 4.893, 7.525], [4.509, 2.993, 8.238], [5.904, 2.882, 9.024], [7.6, 8.615, 7.623], [0.053, 0.701, 12.762], [7.204, 4.606, 12.915], [7.601, 9.098, 10.261], [5.556, 5.339, 5.188], [1.045, 4.351, 5.849], [4.295, 10.02, 9.853], [8.348, 3.036, 8.189], [1.243, 9.675, 5.462], [7.377, 4.502, 10.216], [9.515, 6.236, 10.066], [0.204, 8.68, 6.239], [4.196, 8.182, 11.547], [8.74, 9.812, 11.155], [2.068, 2.518, 12.996], [0.234, 7.264, 10.006], [4.457, 6.346, 7.308], [8.412, 0.889, 11.434], [7.284, 5.435, 11.517], [7.862, 9.688, 6.408], [9.864, 2.401, 6.152], [10.067, 4.786, 9.673], [4.021, 10.445, 8.348], [7.293, 3.114, 5.74], [2.915, 6.08, 5.215], [0.581, 3.52, 9.75], [3.371, 5.82, 8.37], [4.822, 3.277, 6.659], [7.117, 3.914, 8.769], [10.07, 9.791, 10.212], [1.555, 5.878, 6.104], [4.882, 7.106, 10.565], [3.652, 4.265, 8.788], [3.831, 10.454, 5.228], [1.917, 5.953, 7.686], [3.85, 1.557, 8.438], [6.113, 4.17, 6.187], [2.511, 3.837, 12.203], [5.853, 7.546, 9.35], [8.668, 6.258, 11.474], [2.851, 10.32, 12.149], [1.891, 1.73, 6.081], [5.171, 9.845, 7.366], [1.789, 3.964, 10.737], [8.015, 0.734, 6.897], [0.844, 2.901, 6.585], [9.186, 7.255, 16.191], [9.223, 9.119, 5.73], [2.683, 10.059, 7.512], [0.941, 3.118, 8.199], [0.544, 8.758, 9.46], [7.36, 8.03, 9.076], [2.395, 0.167, 6.026], [5.837, 6.183, 11.515], [8.867, 9.024, 12.557], [8.362, 2.306, 6.718], [2.039, 8.991, 9.982], [4.749, 7.971, 5.309], [0.517, 7.113, 5.847], [4.431, 6.442, 5.694], [8.39, 6.773, 9.028], [0.293, 8.938, 7.846], [10.413, 2.236, 10.46], [5.069, 9.499, 5.767], [8.566, 8.581, 15.515], [7.602, 0.275, 16.877], [1.536, 7.032, 17.545], [3.721, 9.092, 21.992], [4.838, 7.344, 22.281], [6.204, 0.341, 23.754], [7.153, 9.275, 18.268], [3.72, 5.597, 21.993], [4.836, 0.343, 22.279], [5.785, 0.596, 16.102], [4.261, 0.236, 20.286], [7.502, 9.086, 23.382], [3.721, 2.095, 21.991], [7.616, 7.157, 19.689], [8.972, 5.59, 21.993], [6.248, 2.087, 21.795], [8.646, 0.337, 23.804], [4.323, 8.829, 18.126], [9.031, 4.29, 14.257], [2.253, 9.091, 23.386], [9.228, 5.766, 19.439], [3.397, 3.844, 23.805], [5.868, 6.263, 17.294], [4.21, 3.886, 20.252], [8.646, 3.835, 23.803], [4.836, 3.845, 22.279], [8.651, 7.338, 23.81], [7.498, 2.086, 23.38], [5.878, 7.688, 18.714], [2.224, 5.085, 13.217], [5.127, 5.661, 14.666], [2.251, 2.093, 23.381], [2.745, 5.301, 19.962], [0.955, 3.843, 23.755], [8.973, 9.086, 21.992], [8.975, 2.172, 19.459], [0.265, 7.085, 15.822], [10.09, 7.338, 22.284], [10.086, 3.838, 22.28], [1.002, 9.082, 21.802], [7.501, 5.587, 23.382], [1.865, 0.475, 19.318], [8.888, 8.924, 19.334], [3.402, 7.345, 23.812], [3.326, 1.988, 19.78], [0.466, 5.37, 18.173], [1.66, 9.037, 17.78], [10.066, 7.476, 20.209], [6.249, 9.084, 21.798], [6.209, 7.338, 23.755], [3.098, 9.102, 19.579], [2.541, 6.48, 15.801], [6.205, 3.841, 23.753], [2.25, 5.593, 23.385], [9.768, 3.912, 20.231], [0.998, 2.087, 21.797], [5.186, 2.474, 14.321], [1.161, 3.461, 17.291], [6.249, 5.588, 21.797], [9.63, 10.085, 17.708], [0.999, 5.587, 21.799], [10.356, 2.114, 18.05], [10.171, 5.875, 13.653], [3.397, 0.344, 23.804], [8.97, 2.086, 21.989], [4.61, 7.375, 20.216], [0.959, 7.338, 23.76], [0.955, 0.343, 23.754], [9.395, 0.317, 20.174], [4.111, 1.994, 16.252], [0.288, 4.168, 15.452], [10.087, 0.337, 22.28], [1.93, 0.667, 13.673], [0.854, 10.025, 14.937], [1.986, 3.527, 19.173], [5.315, 3.739, 16.766], [9.312, 7.367, 17.82], [1.911, 1.524, 16.75], [0.932, 0.261, 17.72], [4.149, 5.365, 16.375], [3.225, 5.779, 18.097], [5.566, 0.41, 14.004], [1.13, 5.651, 14.602], [8.38, 0.696, 15.071], [7.577, 1.707, 18.194], [4.256, 1.753, 18.155], [7.849, 3.389, 15.507], [8.037, 4.434, 18.514], [4.126, 3.881, 11.899], [3.55, 0.564, 14.807], [9.411, 3.058, 12.774], [9.511, 9.861, 14.229], [2.097, 7.265, 19.632], [8.358, 5.904, 15.77], [7.09, 4.612, 16.841], [5.274, 4.19, 13.448]]}, "structure_after_r2SCAN": {"cell_angstrom": [10.5, 10.5, 29.0], "elements": "Si O O Si O O Si O O O O O O O O O O O Si Si O Si O O O O Si Si O O Si O O Si Si O Si O Si Si O O O O Si Si O O O O O O O Si Si O O O Si Si Si O O Si O O O Si O O O Si O Hf Hf O Hf O O O Hf O O Hf O O O O O O Hf Hf Hf O O O O Hf O Hf Hf O O Hf Hf O O Hf O Hf Hf O Hf O Hf O Hf O O O O O Hf O O Hf O O O Hf O O O O O O O O O O O Hf O Hf Sn O O O O O Ti Sn O Sn Ti O O O O O O O O Sn O O Sn Sn", "tags": "110110010111001001101111011001000100010100000111100100100011011010001010111222122112212221121211222211121221122221121111221122121121211221221112111111111111111111111111", "positions_angstrom": [[3.252, 9.406, 10.96], [3.563, 6.537, 9.796], [6.627, 9.704, 5.332], [9.691, 1.83, 11.844], [2.923, 3.977, 16.064], [6.718, 4.893, 7.525], [4.509, 2.993, 8.238], [5.901, 2.892, 9.036], [7.6, 8.615, 7.623], [0.053, 0.75, 12.748], [7.228, 4.678, 12.912], [7.6, 9.111, 10.244], [5.556, 5.339, 5.188], [1.045, 4.351, 5.849], [4.287, 10.039, 9.868], [8.348, 3.036, 8.189], [1.243, 9.675, 5.462], [7.385, 4.513, 10.216], [9.517, 6.264, 10.042], [0.204, 8.68, 6.239], [4.192, 8.199, 11.552], [8.752, 9.835, 11.101], [2.037, 2.596, 13.019], [0.228, 7.298, 10.02], [4.457, 6.346, 7.308], [8.389, 0.9, 11.436], [7.308, 5.463, 11.497], [7.862, 9.688, 6.408], [9.864, 2.401, 6.152], [10.057, 4.812, 9.655], [4.021, 10.445, 8.348], [7.293, 3.114, 5.74], [2.915, 6.08, 5.215], [0.559, 3.54, 9.73], [3.371, 5.82, 8.37], [4.822, 3.277, 6.659], [7.117, 3.914, 8.769], [10.075, 9.843, 10.166], [1.555, 5.878, 6.104], [4.859, 7.116, 10.563], [3.652, 4.265, 8.788], [3.831, 10.454, 5.228], [1.917, 5.953, 7.686], [3.85, 1.557, 8.438], [6.113, 4.17, 6.187], [2.519, 3.867, 12.159], [5.865, 7.531, 9.378], [8.655, 6.323, 11.443], [2.771, 10.301, 12.162], [1.891, 1.73, 6.081], [5.171, 9.845, 7.366], [1.758, 3.984, 10.726], [8.015, 0.734, 6.897], [0.844, 2.901, 6.585], [9.236, 7.377, 16.075], [9.223, 9.119, 5.73], [2.683, 10.059, 7.512], [0.941, 3.118, 8.199], [0.547, 8.778, 9.448], [7.361, 8.031, 9.067], [2.395, 0.167, 6.026], [5.792, 6.137, 11.518], [8.913, 9.032, 12.495], [8.362, 2.306, 6.718], [2.041, 8.998, 9.972], [4.749, 7.971, 5.309], [0.517, 7.113, 5.847], [4.431, 6.442, 5.694], [8.394, 6.78, 9.001], [0.293, 8.938, 7.846], [10.373, 2.266, 10.449], [5.069, 9.499, 5.767], [8.586, 8.698, 15.4], [7.644, 0.426, 16.994], [1.598, 7.209, 17.443], [3.959, 9.182, 21.866], [5.077, 7.433, 22.154], [6.442, 0.43, 23.627], [7.188, 9.465, 18.231], [3.958, 5.687, 21.866], [5.074, 0.432, 22.152], [5.801, 0.88, 16.211], [4.195, 0.403, 20.194], [7.74, 9.176, 23.255], [3.959, 2.184, 21.864], [7.711, 7.352, 19.601], [9.21, 5.679, 21.866], [6.486, 2.176, 21.668], [8.884, 0.426, 23.677], [4.356, 8.948, 18.208], [9.104, 4.402, 14.219], [2.492, 9.18, 23.259], [9.314, 5.853, 19.373], [3.635, 3.934, 23.678], [5.956, 6.447, 17.133], [4.402, 3.983, 20.138], [8.884, 3.925, 23.676], [5.074, 3.935, 22.152], [8.889, 7.428, 23.683], [7.737, 2.175, 23.253], [5.93, 7.781, 18.634], [2.382, 5.155, 13.152], [5.132, 5.911, 14.488], [2.489, 2.182, 23.254], [3.118, 5.619, 19.884], [1.193, 3.933, 23.628], [9.211, 9.176, 21.866], [9.137, 2.247, 19.452], [0.303, 7.233, 15.676], [10.328, 7.428, 22.158], [10.324, 3.927, 22.153], [1.24, 9.171, 21.675], [7.739, 5.677, 23.255], [1.88, 0.73, 19.069], [8.989, 8.986, 19.246], [3.641, 7.435, 23.685], [3.337, 2.228, 19.782], [0.461, 5.548, 17.98], [1.619, 9.228, 17.667], [10.203, 7.577, 20.054], [6.488, 9.174, 21.671], [6.447, 7.428, 23.628], [2.967, 9.417, 19.466], [2.585, 6.704, 15.658], [6.443, 3.931, 23.626], [2.489, 5.683, 23.258], [9.918, 4.005, 20.1], [1.236, 2.176, 21.67], [5.381, 2.757, 14.228], [1.226, 3.715, 17.273], [6.487, 5.678, 21.67], [9.598, 10.344, 17.461], [1.237, 5.676, 21.672], [10.451, 2.291, 17.927], [10.264, 5.932, 13.5], [3.635, 0.434, 23.677], [9.208, 2.175, 21.862], [4.79, 7.05, 20.062], [1.198, 7.427, 23.634], [1.193, 0.432, 23.628], [9.616, 0.38, 20.03], [4.074, 2.245, 16.246], [0.361, 4.33, 15.358], [10.325, 0.427, 22.153], [1.973, 0.76, 13.681], [0.754, 10.315, 15.0], [2.133, 3.818, 19.07], [5.363, 3.94, 16.589], [9.348, 7.554, 17.692], [1.978, 1.702, 16.469], [0.939, 0.482, 17.468], [4.209, 5.605, 16.216], [3.293, 6.005, 17.92], [5.885, 0.865, 14.244], [1.203, 5.781, 14.495], [7.884, 0.611, 14.65], [7.635, 1.839, 18.276], [4.212, 1.989, 18.094], [8.043, 3.436, 15.568], [8.068, 4.638, 18.446], [4.124, 3.798, 11.797], [3.785, 0.709, 14.622], [9.375, 3.077, 12.777], [9.484, 9.95, 14.128], [2.215, 7.468, 19.509], [8.406, 6.026, 15.647], [7.161, 4.742, 16.762], [5.216, 4.472, 13.252]]}, "run_times": ["melt and quench of 2 cells with the learned potential PET-MAD, 64 runs (168 atoms): 2,033 to 5,583 s each on 4 vCPUs (AMD EPYC, Intel Xeon).", "r²SCAN relaxation, 127 runs (168 atoms): 109 to 1,089 s each on 16 vCPUs (AMD EPYC, Intel Xeon).", "HSE06 single point, 3 runs (168 atoms): 490 to 1,494 s each on 16 vCPUs (AMD EPYC, Intel Xeon)."]}